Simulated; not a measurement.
{"formula": "UO2", "space_group": "Fm-3m", "property": "the formation energy and the cohesive energy", "method": {"name": "the RPA on formation and cohesion, starting from the crystal as relaxed in r²SCAN+U (U = 1 eV on uranium)", "program": "VASP 6.6.1", "as_run": ["VASP calculated the energy by the RPA, with exact exchange, on r²SCAN's orbitals, for the structure that r²SCAN+U relaxed, and moved no atom."], "by_quantity": ["formation energy: RPA; from α-U and O₂ molecules"], "in_general": "Exact exchange plus correlation in the random-phase approximation (RPA), on r²SCAN's orbitals, for the relaxed crystal, its elements and most free atoms, without vibrations. It takes metals and magnets. In our tests it missed 41 measured formation enthalpies by 0.05 eV per atom on average, and r²SCAN by 0.07. Twelve light insulators' cohesive energies were 0.1 to 0.4 eV per atom below the measurements in Goldzak et al. (2022). VASP gives the exchange and correlation energies. In a second check, our DFT code repeats them for the crystal and most elements, but no free atom. Our own scripts combine and extrapolate runs with several cutoffs, k-meshes, boxes and frozen cores.", "caveats": ["In our tests on six magnetic compounds with O, S or F and no f element, VASP's RPA missed the measured formation enthalpies by 0.05 eV per atom on average (r²SCAN by 0.08), and bound NiO 0.12 too weakly.", "The error is judged from the changes with the k-mesh and from tests against a second program. It leaves out the RPA's own error.", "The RPA's orbitals, r²SCAN's and not PBEsol's, were chosen here partly because they matched measured energies and volumes slightly better, in tests that may have included this crystal."]}, "notes": ["VASP calculated the energy by the RPA, with exact exchange, on r²SCAN's orbitals, for the structure that r²SCAN+U relaxed, and moved no atom.", "In our tests on six magnetic compounds with O, S or F and no f element, VASP's RPA missed the measured formation enthalpies by 0.05 eV per atom on average (r²SCAN by 0.08), and bound NiO 0.12 too weakly. Our DFT code's RPA bound NiO and MnO 0.03 and 0.09 more weakly than VASP's did, so a formation energy's error allows 0.03 eV for each μB.", "The error is judged from the changes with the k-mesh and from tests against a second program. It leaves out the RPA's own error. The calculations went as far as 64 k-points for UO₂, with reduced cutoffs on the finest mesh."], "caution": "Some of these results are doubtful; see the notes after them.", "structure": {"cell": {"a": 5.486}, "sites": [["U", "4a", 0, 0, 0], ["O", "8c", 0.25, 0.25, 0.25]], "relaxed_in": "r²SCAN+U (U = 1 eV on uranium)", "starting_structure": "a measured one from the Crystallography Open Database"}, "values": {"formation_energy_by_the_RPA_in_eV_per_atom": "-3.31 (from α-U and O₂ molecules)", "cohesive_energy_by_the_RPA_in_eV_per_atom": null}, "notes_on_the_results": {"notes": ["Formation energy by the RPA: −3.31 ± 0.21 eV per atom, from α-U (space group Cmcm) and O₂ molecules, whose energies were found beforehand. VASP has no atomic dataset made for an actinide's empty states, spin–orbit coupling is left out, and the error has a rough allowance for both. In our tests VASP's RPA missed the measured formation enthalpies of seven relaxed compounds of Th, U, Np and Pu by 0.20 eV per atom on average, mostly by binding them too weakly, and r²SCAN by 0.07. Solid U is as r²SCAN+rVV10 relaxed it.", "r²SCAN+U itself gives a formation energy of −3.682 eV per atom, from uranium's fitted energy and O₂'s fitted energy.", "There is no cohesive energy by the RPA, since this set-up has no energy for a free atom of U.", "UO₂ was run with spin, in the magnetic order that it was relaxed in, and r²SCAN's orbitals give it up to 1.9 μB on an atom."], "on_the_method": {"caveats": ["VASP has no atomic dataset made for an actinide's empty states, spin–orbit coupling is left out, and the error has a rough allowance for both. In our tests VASP's RPA missed the measured formation enthalpies of seven relaxed compounds of Th, U, Np and Pu by 0.20 eV per atom on average, mostly by binding them too weakly, and r²SCAN by 0.07."], "uncertainty_of_the_calculation": {"formation energy": "0.21 eV per atom"}}}, "run_times": {"this_calculation": ["Choice of k-meshes: 1 s on 4 vCPUs (AMD EPYC).", "VASP, r²SCAN ground state, 2 runs (6 atoms, spin-polarised): 44 s (18 k-points) and 19 min (864 k-points) on 16 vCPUs (AMD EPYC).", "VASP, RPA@r²SCAN total energy with its ground state (6 atoms, 18 k-points, 540 eV cutoff, all bands, 360 eV response cutoff, spin-polarised): 67 min on 32 vCPUs (AMD EPYC).", "VASP, RPA@r²SCAN total energy at reduced cutoffs with its ground state (6 atoms, 18 k-points, 400 eV cutoff, bands to 220 eV, 150 eV response cutoff, spin-polarised): 3.5 min on 16 vCPUs (AMD EPYC).", "VASP, RPA@r²SCAN total energy at reduced cutoffs with its ground state, 2 runs (6 atoms, 400 eV cutoff, bands to 220 eV, 150 eV response cutoff, spin-polarised): 7.1 min (32 k-points) and 21 min (4×4×4 k-mesh) on 32 vCPUs (Intel Xeon).", "Together these used 57 vCPU-hours."]}}